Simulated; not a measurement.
{"formula": "Zr6SnBi", "space_group": "Amm2", "property": "relaxed structure and formation energy", "method": {"name": "r²SCAN", "program": "our DFT code", "known_error": "On alloys and other crystals with few anions or none in our tests, it missed measured formation enthalpies by 0.05 eV per atom and volumes by 1.5% on average. Its competing phases and elements may have used any of our builds. Put on one zero, their energies agreed within 0.13 meV per atom in nine of ten, but about one magnetic run in fifty ended in another state."}, "notes": ["A learned potential took the relaxation's first steps, and DFT finished it. No distortion of lower symmetry was looked for, except any that an order of spins or orbitals brings, so the crystal may be unstable against one.", "The values with spin–orbit coupling rest on a further run, with no atom moved. All the others leave it out. In our tests on six compounds, our DFT code and VASP differed by 0.01 eV per atom on average in the coupling's effect on the formation energy.", "The hull is built from a list of measured and predicted phases of these elements, in the same method. Most of those were relaxed by a learned potential and then loosely by DFT, which in a few left the potential's cell as it was.", "In our tests the cohesive energies of 22 transition metals missed by 0.4 eV per atom on average, and a compound carries its elements' errors in proportion.", "Without spin–orbit coupling, which lowers free atoms of Tl, Pb, Bi and Po, the cohesive energy is too high.", "The states at the Fermi level are averaged over about 0.1 eV.", "A label such as Zr1 counts that element's sites, in the structure's order.", "The formation energy is relative to ω-Zr (lower in r²SCAN than its usual form), grey Sn and rhombohedral Bi.", "Our list of phases has no other structure of this formula, so none was compared.", "r²SCAN puts grey tin, the reference for Sn, about 0.1 eV per atom too far below white tin, the metal (against the real difference in Mehl et al., arXiv:2010.07168). So a metal's formation energy can be about 0.1 eV too high for each Sn atom, as our fit to measured intermetallics also finds, with a wide scatter. That changes its energy above the hull only where elemental Sn is a competing phase."], "values": {"formation_energy_eV_per_atom": -0.337, "energy_above_hull_meV_per_atom": 36, "cohesive_energy_eV_per_atom": 5.3, "band_gap_eV": 0.0, "states_at_fermi_level_per_eV_per_atom": 0.66, "unenhanced_sommerfeld_coefficient_mJ_per_K2_per_mol_of_atoms": 1.55, "density_g_per_cm3": 8.01, "volume_Å3_per_atom": 22.69, "magnetic_order": "none", "formation_energy_with_spin_orbit_eV_per_atom": -0.321, "band_gap_with_spin_orbit_eV": 0.0, "states_at_fermi_level_with_spin_orbit_per_eV_per_atom": 0.66, "dimensions_of_bonding": 3, "is_polar": true, "nearest_neighbours_Å": {"Zr–Zr": 2.97, "Zr–Sn": 3.03, "Zr–Bi": 3.04}, "neighbours": {"Zr1": "10 Zr (8 at 2.97 to 3.23 and 2 at 3.73 Å), 2 Bi at 3.33 Å and 2 Sn at 3.40 Å", "Zr2": "10 Zr (8 at 2.99 to 3.21 and 2 at 3.73 Å), 2 Sn at 3.34 Å and 2 Bi at 3.40 Å", "Zr3": "8 Zr at 2.97 to 3.64 Å, 2 Sn at 3.03 and 3.16 Å and 2 Bi at 3.12 Å", "Zr4": "8 Zr at 2.99 to 3.68 Å, 2 Bi at 3.04 and 3.15 Å and 2 Sn at 3.10 Å", "Sn": "12 Zr at 3.03 to 3.40 Å [anticuboctahedron]", "Bi": "12 Zr at 3.04 to 3.40 Å [anticuboctahedron]"}, "lowest_mixture_of_other_formulas": [{"formula": "Zr3Bi", "space_group": "I-4", "share_of_atoms": 0.5, "formation_energy_eV_per_atom": -0.324, "structure_is_from": "the Materials Project"}, {"formula": "Zr5Sn3", "space_group": "P6_3/mcm", "share_of_atoms": 0.333, "formation_energy_eV_per_atom": -0.633, "structure_is_from": "the Materials Project"}, {"formula": "Zr", "share_of_atoms": 0.167}], "energy_above_that_mixture_meV_per_atom": 36}, "structure": {"cell": {"a": 5.195, "b": 6.757, "c": 10.341}, "sites": [["Zr", "2a", 0, 0, 0], ["Zr", "2b", 0.5, 0, 0.2589], ["Zr", "4d", 0, 0.2305, 0.7269], ["Zr", "4e", 0.5, 0.2275, 0.5315], ["Sn", "2a", 0, 0, 0.4613], ["Bi", "2b", 0.5, 0, 0.7978]], "relaxed_in": "r²SCAN", "before_relaxation": {"source": "a calculated one from the Alexandria database", "space_group": "Amm2", "cell": {"a": 5.216, "b": 6.754, "c": 10.371}, "sites": [["Zr", "2a", 0, 0, 0], ["Zr", "2b", 0.5, 0, 0.2599], ["Zr", "4d", 0, 0.232, 0.7273], ["Zr", "4e", 0.5, 0.2283, 0.5324], ["Sn", "2a", 0, 0, 0.4623], ["Bi", "2b", 0.5, 0, 0.7985]]}}, "notes_on_the_results": {"notes": ["No lower state came from starting with parallel or opposed spins."]}, "run_times": {"relaxation_and_ground_state": ["The learned potential PET-MAD, first guess at the structure, which DFT may not use (8 atoms): 11 s on 4 vCPUs (AMD EPYC).", "Our DFT code, r²SCAN single point, 9 runs (8 atoms): from 13 s (192 k-points, light settings) to 35 s (192 k-points, spin-polarised, light settings) on 4 vCPUs (AMD EPYC), summing to 3.5 min.", "Our DFT code, r²SCAN single point, 4 runs (16 atoms, spin-polarised, light settings): from 20 s to 30 s (both of those: 96 k-points) on 16 vCPUs (AMD EPYC), summing to 1.7 min.", "Our DFT code, r²SCAN relaxation (8 atoms, 216 k-points, 7 steps): 17 s on 16 vCPUs (AMD EPYC).", "Our DFT code, r²SCAN single point with band energies (8 atoms, 240 k-points, bands at 218 k-points): 16 s on 16 vCPUs (AMD EPYC).", "Our DFT code, r²SCAN single point with density of states (8 atoms, 126 k-points, 1,008-point k-mesh for the density of states): 14 s on 16 vCPUs (AMD EPYC).", "Our DFT code, r²SCAN+SOC single point with density of states (8 atoms, 126 k-points, 1,008-point k-mesh for the density of states): 42 s on 16 vCPUs (AMD EPYC).", "Together these used 66 vCPU-minutes."]}}